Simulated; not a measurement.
{"formula": "La2In8Al", "space_group": "P4/mmm", "property": "plasma frequency and Fermi velocity", "method": {"name": "r²SCAN", "program": "The DFT code and BoltzTraP2 26.3.1", "known_error": "In our tests on 28 metals, its plasma frequencies missed the measured ones by 13% in the median and were mostly too high, most of all in the magnets Fe and FeSn, at 1.7 and 2.6 times the measured."}, "notes": ["The sums over the Fermi surface are at 300 K, without spin–orbit coupling. The plasma frequency is Drude's, unscreened. All electrons are taken to have one mean free path λ, which isn't calculated. Correlations that make electrons heavier are left out."], "caution": "Some of these results are doubtful; see the notes after them.", "values": {"plasma_frequency_eV": 4.94, "rms_fermi_velocity_1e5_m_per_s": 7.55, "resistivity_times_mean_free_path_1e-16_ohm_m2": 16.7, "lowest_plasma_frequency_eV": 4.83, "highest_plasma_frequency_eV": 4.99, "resistivity_times_mean_free_path_along_best_axis_1e-16_ohm_m2": 16.6, "resistivity_times_mean_free_path_along_worst_axis_1e-16_ohm_m2": 16.9}, "structure": {"cell": {"a": 4.878, "c": 12.287}, "sites": [["La", "2g", 0, 0, 0.307], ["In", "2e", 0, 0.5, 0.5], ["In", "2h", 0.5, 0.5, 0.3123], ["In", "4i", 0, 0.5, 0.1248], ["Al", "1a", 0, 0, 0]], "relaxed_in": "r²SCAN", "starting_structure": "a calculated one from the Alexandria database"}, "ground_state": {"method": "r²SCAN", "program": "dft", "energy_above_hull_meV_per_atom": 32, "magnetic_order": "none"}, "notes_on_the_results": {"notes": ["The plasma frequency is 4.99 eV in the ab plane and 4.83 along c, with a root mean square of 4.94. On their own k-mesh, these sums have 0.44 states per eV and atom at the Fermi level.", "The resistivity times λ is 16.6 × 10⁻¹⁶ Ω m² in the ab plane and 16.9 along c, with a harmonic mean of 16.7.", "A check of the slopes at some points suggests that the interpolation makes the plasma frequency about 4% too low."]}, "run_times": {"this_property": ["r²SCAN single point with band energies (11 atoms, 144 k-points, bands at 40 k-points): 21 s on 4 vCPUs (AMD EPYC).", "r²SCAN single point with band energies, 16 runs (11 atoms, 144 k-points): from 9 s (bands at 84 k-points) to 80 s (bands at 2,079 k-points) on 16 vCPUs (AMD EPYC), summing to 11 min.", "BoltzTraP2, band interpolation and Boltzmann transport, 6 runs (11 atoms, 6 bands): from 6 s (40 irreducible k-points) to 85 s (3,040 irreducible k-points) on 4 vCPUs (AMD EPYC), summing to 2.2 min.", "BoltzTraP2, band interpolation and Boltzmann transport (11 atoms, 6 bands, 8,316 irreducible k-points): 6.0 min on 32 vCPUs (AMD EPYC).", "Together these used 6.4 vCPU-hours."]}}